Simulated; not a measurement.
{"formula": "Rb2Pt(CN)4", "space_group": "Imma", "property": "surface energy and band edges", "of": {"face": "(0 0 1)", "termination": "2 N, with half a plane of Rb at 0.34 Å and 2 C at 1.16 Å beneath it as cut"}, "method": {"name": "r²SCAN on a slab, with HSE06 for the band edges that are marked so", "program": "dft", "known_error": "In our tests on ten faces, ionisation energies were on average 0.4 eV off in HSE06 and 0.8 in r²SCAN, and up to 1.1 and 1.7 too low (MgO), and seven faces' affinities 0.3 and 0.4 eV off on average, and up to 0.9 and 1.2; the surface energy is untested."}, "notes": ["The band edges are the crystal's own, and leave out the face's states in the gap.", "The cut isn't flat, but goes round some atoms.", "The cut breaks 19.3 Rb–N (2.99 to 3.38 Å) and 9.6 Rb–C (3.40 to 3.45 Å) bonds per nm², for the two new faces together.", "The slab is bare and stoichiometric. A learned potential (PET-OMat) chose its cut and starting positions, from which r²SCAN relaxed it, with its middle held. A reconstruction may have been missed.", "The remaining notes are on the crystal's structure and ground state.", "The gap in r²SCAN is typically 20 to 30% too narrow, by our tests.", "With spin–orbit coupling a gap in r²SCAN is usually too narrow, so it needn't be nearer the real one than the gap without."], "structure": {"cell": {"a": 7.435, "b": 11.167, "c": 11.184}, "sites": [["Rb", "4a", 0, 0, 0], ["Rb", "4e", 0, 0.25, 0.7221], ["Pt", "4c", 0.25, 0.25, 0.25], ["C", "8g", 0.25, 0.0727, 0.25], ["C", "8i", 0.2373, 0.25, 0.0733], ["N", "8g", 0.25, 0.5315, 0.25], ["N", "8i", 0.2206, 0.25, 0.9699]], "relaxed_in": "r²SCAN", "starting_structure": "a measured one from the Crystallography Open Database", "slab": {"atoms": 66, "thickness_A": 16.8, "surface_cell": {"a": 7.43, "b": 11.17, "gamma": 90.0}}}, "values": {"surface_energy_J_per_m2": 0.32, "ionisation_energy_eV": 6.35, "electron_affinity_eV": 3.73, "ionisation_energy_hse06_eV": 6.97, "electron_affinity_hse06_eV": 3.49, "gap_at_face_eV": 2.08, "filled_surface_states_above_valence_top_eV": 0.55, "tensile_surface_stress_averaged_over_directions_N_per_m": 0.3, "outer_atoms_move_out_from_slab_middle_A": {"N": 0.01}}, "ground_state": {"method": "r²SCAN", "program": "dft", "energy_above_hull_meV_per_atom": 0, "magnetic_order": "none"}, "notes_on_the_results": {"notes": ["The values leave out spin–orbit coupling, which takes the crystal's gap from 2.63 to 2.44 eV, and can move both band edges."]}, "run_times": {"this_property": ["The learned potential PET-OMat, first guess at the structure, which DFT may not use (22 atoms): 9 s on 4 vCPUs (AMD EPYC).", "The learned potential PET-OMat, screening and relaxations of candidate slabs, 5 runs (at most 128 atoms): from 2.7 min (1 face) to 10 min (12 faces) on 16 vCPUs (AMD EPYC), summing to 29 min.", "r²SCAN single point, 16 runs: from 20 s (44 atoms, 9 k-points, cell with vacuum) to 2.9 min (66 atoms, 49 k-points, cell with vacuum) on 16 vCPUs (AMD EPYC), summing to 12 min.", "r²SCAN single point, 7 runs: from 11 s (22 atoms, 36 k-points) to 41 s (44 atoms, 4 k-points, cell with vacuum) on 4 vCPUs (AMD EPYC), summing to 2.6 min.", "r²SCAN relaxation in a fixed cell, 8 runs (cell with vacuum): from 25 s (44 atoms, 4 k-points, 5 steps) to 92 s (110 atoms, 4 k-points, 6 steps) on 16 vCPUs (AMD EPYC), summing to 6.7 min.", "r²SCAN single point with band energies, 4 runs (cell with vacuum): from 64 s (66 atoms, 9 k-points, bands at 13 k-points) to 1.9 min (110 atoms, 4 k-points, bands at 12 k-points) on 16 vCPUs (AMD EPYC), summing to 5.9 min.", "r²SCAN single point with band energies (22 atoms, 3×3×3 k-mesh, bands at 1 k-point): 10 s on 4 vCPUs (AMD EPYC).", "HSE06 single point with band energies (22 atoms, 3×3×3 k-mesh, bands at 1 k-point): 14 s on 16 vCPUs (AMD EPYC).", "HSE06 single point, 4 runs (4 k-points, cell with vacuum): from 50 s (44 atoms) to 2.8 min (66 atoms) on 16 vCPUs (AMD EPYC), summing to 7.4 min.", "Together these used 17 vCPU-hours.", "These runs were for 6 cuts of its faces together."]}}